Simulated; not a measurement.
{"material": "amorphous SiO₂/largely crystalline HfO₂ with an oxide layer of 75% U and 25% Al", "family": "dipole layers between amorphous silica and largely crystalline hafnia", "design": {"dopant": "U", "codopant": "Al", "share": 25}, "added_cations_1e14_per_cm2": {"Al": 1.81, "U": 5.44}, "method": "Learned potentials made this structure. NEP89 quenched the two films, and PET-MAD relaxed them, and then, with every mass set to 25 u, melted the middle of the stack at 5000 K, held it at 3200 K for 4.5 ps, cooled it to 1400 K in 9 ps and then to 100 K, and relaxed it. r²SCAN at 500 eV (PAW, Γ point, dipole correction) then relaxed it for up to 12 steps, towards 0.12 eV/Å. Atoms tagged 0 stayed where the potentials put them, and those tagged 2 moved as one body. The undoped stacks' and crystalline oxides' values were calculated beforehand in the DFT code, with the same PAW files. A threshold shift is the vacuum step of a blank, which is the same stack with a layer of HfO₂, less this stack's.", "check_against_measurements": "This method missed its check: for six elements, differences between mean shifts were 0.32 V off, where 0.25 was allowed and predicting no change gives 0.44. That supports a large change's direction, and not its size. The other quantities are unchecked. Measured with Al alone, in other stacks: +40 mV for each 10¹⁴/cm² (Suarez-Segovia et al., IEEE Electron Device Letters), and +0.12 V for 0.56 nm of its oxide (Zheng et al., IEEE Transactions on Electron Devices, 2022). No measured shift was compared for U.", "limits": "There is no silicon channel, gate metal or fixed charge, and the layer was put at the interface by hand. The potentials have no explicit long-range electrostatics. PET-MAD's energies favour large dipoles more than r²SCAN's do, so it probably exaggerates differences between layers. The slab's free faces can set its gap. The melt's height is fixed by an assumed volume for each oxide, which the added thickness mostly repeats.", "note": "This is one small glass. Its step scatters from glass to glass by 0.6 to 1.2 V, depending on the layer, so only the mean of many is a prediction. A state's shares are as the DFT code divides it among the atoms, and another division would give other shares.", "zero_of_the_shifts": "The blank only adds HfO₂ to HfO₂, which should shift nothing, yet its vacuum step lies 0.26 ± 0.05 V from that of the stack with no layer, for an unknown cause. So the zero of these shifts is unsure by about that much, and those from the blank were mostly more negative than the measured ones. This layer's mean shift is negative from the blank and positive from the stack with no layer, so the calculation doesn't show which way it moves a threshold.", "threshold_shift_of_all_cells_V": {"mean": -0.113, "standard_error": 0.063, "cells": 118, "mean_from_the_stack_with_no_layer": 0.161}, "r2SCAN": {"vacuum_step_hafnia_less_silica_eV": -1.14, "slab_gap_eV": 1.492, "highest_filled_state_shares": {"Si": 0.0, "O": 0.95, "Hf": 0.04, "U": 0.0, "Al": 0.0}, "lowest_empty_state_shares": {"Si": 0.0, "O": 0.11, "Hf": 0.0, "U": 0.88, "Al": 0.0}, "threshold_shift_V": -0.701, "largest_force_left_eV_per_angstrom": 0.361, "dopants": {"Al": {"effective_coordination_number": 3.93, "oxygen_bond_angstrom": 1.769, "share_of_its_oxygens_on_Si": 0.29, "share_of_its_oxygens_on_Hf": 0.14}, "U": {"effective_coordination_number": 4.26, "oxygen_bond_angstrom": 2.02, "share_of_its_oxygens_on_Si": 0.2, "share_of_its_oxygens_on_Hf": 0.36}}, "Si_O_Si_bridges": 41, "oxygens_on_one_Si": 14, "O_O_bonds": 0}, "structure_from_the_learned_potentials": {"cell_angstrom": [10.5, 10.5, 30.0], "elements": "Si O O O O Si Si O O O Si O Si O O Si Si O Si Si O O O O O O O Si O O Si O O O O O O O Si O Si Si O O Si O Si O O O O Si O O O O Si O O O Si O O Si O O Si O O Si Si Si O O O O Hf O O Hf Hf O O O O O Hf O O O O O Hf O O O Hf O O O O O O Hf O O Hf Hf Hf O O O O O Hf O O Hf Hf Hf O O Hf O O Hf O O O O Hf Hf O O Hf O Hf O Hf Hf O Hf Hf O O U O O Al O O O U U O O U O O O O O O O O O U O U O O Al O", "tags": "11111010010010001101010101001101001111001001101010010010000111100101101111211121121112111212112221221111212212122111111222222121212211222212222211111111111111111111111111111", "positions_angstrom": [[7.696, 9.719, 13.869], [1.309, 2.777, 19.017], [1.162, 7.905, 12.669], [8.007, 3.224, 12.866], [6.941, 2.704, 20.81], [1.683, 9.349, 5.9], [9.592, 6.011, 9.401], [3.358, 4.165, 8.496], [4.925, 0.256, 5.658], [9.797, 9.73, 11.349], [9.61, 0.079, 6.084], [5.833, 0.377, 8.124], [4.216, 2.262, 11.318], [0.012, 7.313, 8.776], [5.95, 8.423, 5.328], [5.747, 9.278, 8.394], [8.972, 3.072, 9.654], [2.877, 5.896, 12.758], [7.364, 8.308, 6.172], [6.849, 2.07, 12.955], [2.105, 6.207, 7.743], [9.205, 6.55, 10.842], [8.967, 1.576, 5.906], [0.861, 4.244, 12.621], [4.511, 8.769, 7.449], [5.488, 8.667, 9.86], [7.072, 8.589, 7.756], [4.584, 9.181, 5.855], [9.776, 1.9, 10.483], [3.626, 1.091, 12.278], [1.116, 0.447, 8.205], [5.822, 2.279, 11.634], [8.209, 4.13, 6.596], [3.106, 8.949, 5.177], [0.996, 0.968, 12.306], [6.718, 5.236, 14.06], [7.863, 3.972, 10.464], [6.892, 9.26, 17.272], [8.014, 2.541, 6.828], [8.266, 6.064, 8.497], [0.115, 0.555, 10.98], [0.682, 6.831, 7.372], [0.907, 7.991, 6.293], [1.135, 0.096, 9.775], [3.152, 9.265, 15.226], [1.533, 2.036, 8.19], [5.932, 10.091, 16.205], [8.243, 2.182, 8.4], [1.763, 5.252, 10.379], [2.145, 10.183, 7.212], [6.48, 2.259, 6.42], [2.325, 1.149, 13.206], [10.131, 0.107, 7.642], [10.202, 5.732, 6.716], [3.59, 6.963, 16.936], [7.892, 6.78, 6.003], [8.597, 5.654, 6.947], [3.987, 2.076, 7.23], [8.492, 9.428, 5.765], [3.734, 8.044, 11.636], [2.223, 4.718, 11.876], [3.924, 6.446, 9.574], [9.992, 4.376, 9.277], [5.31, 1.259, 6.862], [0.48, 10.253, 5.206], [3.428, 3.642, 11.69], [3.064, 2.584, 8.428], [3.747, 1.951, 9.791], [3.357, 8.055, 14.201], [2.675, 5.5, 9.063], [4.802, 7.36, 10.604], [2.73, 7.507, 12.795], [10.436, 0.143, 21.174], [3.436, 0.16, 21.193], [1.717, 9.285, 23.009], [8.827, 9.423, 15.028], [9.695, 7.926, 12.213], [1.876, 8.087, 18.984], [8.716, 9.285, 23.008], [3.488, 9.344, 19.612], [1.759, 6.685, 20.664], [3.467, 8.958, 24.822], [5.156, 0.137, 19.243], [10.46, 7.879, 20.816], [10.428, 1.353, 15.18], [1.713, 1.312, 22.808], [8.689, 8.324, 16.724], [10.38, 2.674, 21.016], [3.403, 7.964, 21.031], [5.216, 4.033, 23.008], [4.275, 3.219, 16.272], [8.717, 4.036, 23.011], [5.176, 6.675, 20.682], [8.727, 5.405, 19.148], [3.466, 1.266, 24.762], [10.465, 6.518, 24.773], [3.468, 10.397, 23.291], [6.989, 5.418, 21.154], [6.967, 6.516, 24.767], [1.718, 4.036, 23.006], [2.866, 1.028, 17.291], [6.907, 0.163, 21.163], [3.463, 5.488, 21.125], [5.201, 1.583, 20.632], [10.469, 3.707, 24.821], [8.984, 6.085, 13.181], [5.216, 7.812, 24.398], [10.465, 10.399, 23.292], [8.638, 1.544, 20.732], [6.965, 3.707, 24.823], [1.11, 5.638, 18.996], [10.466, 8.96, 24.821], [8.714, 1.313, 22.811], [6.981, 3.931, 16.642], [1.659, 1.542, 20.691], [2.196, 2.538, 14.054], [3.238, 4.832, 18.199], [6.867, 9.374, 19.451], [8.665, 6.793, 20.671], [8.716, 7.813, 24.399], [8.718, 6.564, 22.814], [3.468, 6.516, 24.77], [5.216, 2.561, 24.397], [5.214, 1.312, 22.812], [10.466, 1.266, 24.764], [10.377, 9.428, 19.506], [6.964, 8.958, 24.822], [10.447, 5.362, 21.205], [5.214, 6.56, 22.814], [8.67, 8.147, 18.922], [8.716, 2.561, 24.397], [1.715, 7.814, 24.402], [6.298, 9.672, 14.685], [1.304, 2.886, 16.563], [10.467, 5.151, 23.299], [5.217, 9.283, 23.006], [3.467, 5.15, 23.297], [6.967, 1.265, 24.769], [10.383, 4.139, 19.576], [6.967, 5.148, 23.296], [1.715, 6.564, 22.817], [1.716, 2.561, 24.394], [6.968, 10.399, 23.295], [3.466, 3.707, 24.822], [1.873, 9.013, 16.199], [7.492, 5.175, 12.222], [5.129, 8.153, 19.238], [2.539, 0.079, 14.429], [5.917, 2.676, 15.909], [7.643, 0.648, 13.053], [3.423, 2.513, 20.315], [6.136, 1.111, 16.612], [7.015, 4.114, 18.987], [3.245, 3.038, 17.923], [8.649, 0.116, 19.348], [7.9, 6.671, 16.227], [1.03, 0.704, 16.562], [9.396, 4.338, 15.328], [5.436, 2.821, 18.808], [4.373, 9.603, 16.223], [7.907, 8.523, 12.825], [1.636, 0.067, 19.276], [8.721, 2.897, 18.993], [5.954, 2.382, 14.226], [10.239, 9.854, 17.413], [10.489, 7.103, 16.934], [1.828, 6.81, 17.061], [5.964, 6.43, 11.315], [0.627, 3.704, 14.69], [1.564, 5.338, 15.417], [5.707, 5.519, 18.985], [7.739, 5.115, 15.522], [6.998, 7.934, 20.891]]}, "structure_after_r2SCAN": {"cell_angstrom": [10.5, 10.5, 30.0], "elements": "Si O O O O Si Si O O O Si O Si O O Si Si O Si Si O O O O O O O Si O O Si O O O O O O O Si O Si Si O O Si O Si O O O O Si O O O O Si O O O Si O O Si O O Si O O Si Si Si O O O O Hf O O Hf Hf O O O O O Hf O O O O O Hf O O O Hf O O O O O O Hf O O Hf Hf Hf O O O O O Hf O O Hf Hf Hf O O Hf O O Hf O O O O Hf Hf O O Hf O Hf O Hf Hf O Hf Hf O O U O O Al O O O U U O O U O O O O O O O O O U O U O O Al O", "tags": "11111010010010001101010101001101001111001001101010010010000111100101101111211121121112111212112221221111212212122111111222222121212211222212222211111111111111111111111111111", "positions_angstrom": [[7.245, 9.761, 14.056], [0.268, 2.886, 18.935], [0.907, 8.034, 12.456], [7.742, 3.194, 12.994], [5.866, 2.875, 20.847], [1.683, 9.349, 5.9], [9.57, 6.034, 9.421], [3.358, 4.165, 8.496], [4.925, 0.256, 5.658], [9.442, 9.712, 11.057], [9.61, 0.079, 6.084], [5.833, 0.377, 8.124], [3.888, 2.324, 11.436], [0.012, 7.313, 8.776], [5.95, 8.423, 5.328], [5.747, 9.278, 8.394], [8.889, 3.087, 9.653], [2.511, 5.975, 12.756], [7.364, 8.308, 6.172], [6.457, 2.16, 13.14], [2.105, 6.207, 7.743], [9.055, 6.576, 10.846], [8.967, 1.576, 5.906], [0.454, 4.352, 12.443], [4.511, 8.769, 7.449], [5.441, 8.69, 9.87], [7.072, 8.589, 7.756], [4.584, 9.181, 5.855], [9.666, 1.906, 10.464], [3.227, 1.232, 12.458], [1.116, 0.447, 8.205], [5.485, 2.397, 11.8], [8.209, 4.13, 6.596], [3.106, 8.949, 5.177], [0.646, 0.774, 12.245], [6.291, 5.287, 13.871], [7.739, 3.92, 10.493], [5.998, 9.193, 17.351], [8.014, 2.541, 6.828], [8.266, 6.064, 8.497], [-0.098, 0.497, 10.844], [0.682, 6.831, 7.372], [0.907, 7.991, 6.293], [1.058, 0.065, 9.767], [2.416, 9.253, 15.173], [1.533, 2.036, 8.19], [5.195, 10.024, 16.183], [8.243, 2.182, 8.4], [1.653, 5.34, 10.311], [2.145, 10.183, 7.212], [6.48, 2.259, 6.42], [1.813, 1.238, 13.236], [10.131, 0.107, 7.642], [10.202, 5.732, 6.716], [2.69, 7.018, 17.087], [7.892, 6.78, 6.003], [8.597, 5.654, 6.947], [3.987, 2.076, 7.23], [8.492, 9.428, 5.765], [3.562, 8.044, 11.576], [1.893, 4.79, 11.855], [3.919, 6.435, 9.557], [9.911, 4.385, 9.347], [5.31, 1.259, 6.862], [0.48, 10.253, 5.206], [3.092, 3.704, 11.741], [3.064, 2.584, 8.428], [3.616, 1.972, 9.871], [2.954, 8.202, 14.095], [2.675, 5.5, 9.063], [4.695, 7.41, 10.585], [2.463, 7.584, 12.682], [9.331, 0.35, 21.219], [2.493, 0.345, 21.255], [0.66, 9.468, 23.05], [8.276, 9.696, 15.356], [9.474, 8.062, 12.098], [0.929, 8.174, 18.963], [7.659, 9.468, 23.048], [2.459, 9.484, 19.684], [0.747, 6.836, 20.71], [2.41, 9.142, 24.863], [4.112, 0.275, 19.224], [9.475, 8.051, 20.87], [9.49, 1.434, 14.548], [0.656, 1.495, 22.848], [7.835, 8.288, 16.894], [9.37, 2.857, 21.014], [2.359, 8.13, 21.107], [4.159, 4.216, 23.049], [3.342, 2.708, 16.307], [7.66, 4.22, 23.052], [4.137, 6.823, 20.733], [7.671, 5.539, 19.193], [2.409, 1.449, 24.803], [9.408, 6.701, 24.813], [2.411, 10.58, 23.332], [5.928, 5.578, 21.16], [5.91, 6.7, 24.808], [0.661, 4.219, 23.047], [1.446, 0.7, 17.173], [5.864, 0.337, 21.161], [2.423, 5.639, 21.152], [4.135, 1.701, 20.658], [9.412, 3.89, 24.862], [8.789, 5.888, 13.193], [4.159, 7.995, 24.439], [9.408, 10.582, 23.333], [7.605, 1.673, 20.746], [5.908, 3.89, 24.864], [0.219, 5.71, 19.046], [9.409, 9.143, 24.862], [7.657, 1.496, 22.852], [5.965, 4.059, 16.706], [0.632, 1.717, 20.766], [1.39, 2.592, 13.996], [1.926, 4.607, 17.518], [5.837, 9.51, 19.484], [7.675, 6.938, 20.718], [7.659, 7.996, 24.439], [7.661, 6.747, 22.854], [2.411, 6.699, 24.811], [4.159, 2.744, 24.438], [4.157, 1.495, 22.852], [9.409, 1.449, 24.805], [9.4, 9.601, 19.582], [5.908, 9.141, 24.863], [9.399, 5.528, 21.211], [4.157, 6.743, 22.855], [7.765, 8.227, 18.964], [7.66, 2.744, 24.438], [0.658, 7.997, 24.442], [5.788, 9.486, 14.747], [0.187, 2.663, 16.348], [9.41, 5.334, 23.339], [4.16, 9.466, 23.046], [2.41, 5.333, 23.337], [5.91, 1.448, 24.809], [9.338, 4.288, 19.588], [5.91, 5.332, 23.337], [0.658, 6.747, 22.858], [0.66, 2.744, 24.434], [5.911, 10.582, 23.335], [2.409, 3.89, 24.862], [1.035, 8.765, 15.886], [7.296, 5.17, 12.172], [4.112, 8.284, 19.304], [1.828, 0.124, 14.45], [5.118, 2.635, 16.019], [7.075, 0.661, 13.238], [2.366, 2.635, 20.238], [5.508, 1.039, 16.543], [5.904, 4.245, 19.106], [2.043, 2.772, 17.772], [7.632, 0.226, 19.346], [7.039, 6.727, 16.162], [-0.172, 0.563, 16.022], [8.513, 4.274, 15.444], [4.406, 2.93, 18.785], [3.608, 9.664, 16.174], [7.836, 8.599, 13.087], [0.674, 0.154, 19.535], [7.655, 3.039, 19.073], [5.565, 2.606, 14.372], [9.489, 9.897, 17.5], [9.579, 7.07, 16.96], [0.929, 6.814, 17.121], [5.848, 6.487, 11.315], [-0.373, 3.788, 14.409], [0.536, 5.288, 15.193], [4.522, 5.597, 19.057], [6.893, 5.107, 15.578], [6.018, 8.097, 20.903]]}, "run_times": ["melt and quench of 2 cells with the learned potential PET-MAD, 64 runs (173 atoms): 2,999 to 6,741 s each on 4 vCPUs (AMD EPYC, Intel Xeon).", "r²SCAN relaxation, 126 runs (173 atoms): 633 to 6,068 s each on 16 vCPUs (AMD EPYC, Intel Xeon).", "HSE06 single point, 4 runs (173 atoms): 687 to 966 s each on 16 vCPUs (AMD EPYC, Intel Xeon)."]}